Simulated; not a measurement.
{"formula": "RbZr2(PO4)3", "space_group": "R-3c", "property": "point defect", "of": {"defect": "interstitial H"}, "method": {"name": "r²SCAN supercell at one k-point, searched from several starting structures in PBEsol, corrected for its size, and set against HSE06's band edges", "program": "VASP 6.6.1, with our DFT code for the band edges and the permittivity, and pydefect 0.10.1 for the correction", "known_error": "Hydrogen's levels were 0.07 eV from measured ones on average in eight semiconductors, though in wide gaps it came out deep where a shallow state is also seen; formation energies were 0.5 eV off for Schottky and Frenkel pairs, nearly all in halides, and a like calculation of neutral oxygen vacancies was 0.8 eV off."}, "notes": ["Charges from +1 to −1 were calculated, in a supercell of 108 atoms whose images lie 9.6 Å apart. There, at one mean-value k-point, away from Γ, VASP relaxed twelve defect structures with PBEsol, and then, with r²SCAN, the best at each charge that the defect held. A relaxation stops, often at its first step in the second functional, once it is predicted to gain under 4 meV more in the first or 8 meV in the second, and that gain is counted. One that runs out of steps may have up to 50 meV left. The size correction (after Kumagai and Oba) uses a static permittivity of 9.5 to 9.7 by axis.", "Only its likeliest places were calculated, so a lower one may have been missed. Only the nearest neighbours are listed, so longer bonds may be left out. HSE06 often makes so wide a gap too narrow, by a few tenths of an eV or, in the widest, by over 2 eV, so levels may lie further from one edge or both than is given, and one just inside the true gap may be missed. The edges' error also passes into the formation energies of charged states, and of those with a shallow or localised carrier.", "The remaining notes are on the crystal's structure and ground state.", "The gap in r²SCAN is typically 20 to 30% too narrow, by our tests."], "values": {"host_band_gap_eV": 6.33, "stable_charges": [1, -1], "transition_levels": [{"charges": "+1/-1", "above_valence_band_eV": 4.3, "below_conduction_band_eV": 2.02}], "formation_energy_with_fermi_level_at_valence_band_top_eV": {"+1": -1.91, "0": 3.1, "-1": 6.7}, "formation_energy_with_fermi_level_in_mid_gap_eV": 1.25, "growth_for_these_energies": {"favours_the_defect": "most", "chemical_potentials_from_elements_at_0_K_eV": {"H": -0.71}, "in_equilibrium_with": ["H₂ gas at 1000 K and 1 bar"]}}, "structure": {"cell": {"a": 8.707, "c": 24.529}, "sites": [["Rb", "6b", 0, 0, 0], ["Zr", "12c", 0, 0, 0.1511], ["P", "18e", 0.2848, 0, 0.25], ["O", "36f", 0.0262, 0.2017, 0.9004], ["O", "36f", 0.0548, 0.2143, 0.2009]], "relaxed_in": "r²SCAN", "starting_structure": "a calculated one from the Materials Cloud three-dimensional crystals database, as copied in the data set Massive Atomic Diversity"}, "ground_state": {"method": "r²SCAN", "program": "our DFT code", "energy_above_hull_meV_per_atom": 0, "magnetic_order": "none"}, "notes_on_the_results": {"notes": ["Aligned by the mean electrostatic potential, HSE06's valence-band top lies 0.81 eV below r²SCAN's, and its conduction-band bottom 0.38 eV above r²SCAN's, whose gap is 5.13 eV with the supercell's settings. Unless it is said below, a deep level stays put while those edges move, so its depth changes by that edge's shift.", "The level (+1/−1) takes more than one electron at once (negative U), and there the charge 0 lies 0.71 eV higher.", "At a charge of +1, it has 1 O at 0.98 Å. At a charge of −1, it has 1 Zr at 1.86 Å.", "H₂ is taken as no richer than at 1000 K and 1 bar, and all else is at 0 K. Steam and hydrogen's other gaseous compounds are counted only as solids at 0 K, so in a crystal that hydrogen reduces easily the true formation energy is higher. With the Fermi level less than 1.91 eV above the valence-band top its energy is below zero, so it would form until it had pushed the Fermi level back."]}, "run_times": {"this_property": ["Our DFT code, r²SCAN single point (36 atoms, 25 k-points): 17 s on 4 vCPUs (Intel Xeon).", "Our DFT code, HSE06 single point with band energies (36 atoms, 16 k-points, bands at 2 k-points): 89 s on 16 vCPUs (AMD EPYC).", "Our DFT code, r²SCAN single point with band energies (36 atoms, 50 k-points, bands at 4 k-points): 13 s on 16 vCPUs (Intel Xeon).", "Our DFT code, r²SCAN DFPT Γ-point phonons, permittivity and Born charges with their ground state (36 atoms, 25 k-points, further k-points of its own for the field's response): 81 s on 16 vCPUs (AMD EPYC).", "pydefect, finite-size charge corrections, 12 runs: 2 to 4 s each on 4 vCPUs (AMD EPYC), summing to 33 s.", "Its runs, timed or not, include those on the perfect crystal, and any on an element, but not those behind its hull of competing phases."]}}